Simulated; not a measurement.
{"material": "amorphous Be₀.₇Mg₀.₃O₀.₇₃N₀.₁₈ on InAs", "family": "amorphous insulators on silicon, germanium and other cubic channels", "design": {"channel": "InAs", "host": "Be", "guest": "Mg", "share": 0.3, "nitrogen": 0.2}, "what": "one periodic stack of amorphous Be₀.₇Mg₀.₃O₀.₇₃N₀.₁₈ and InAs(001), with two interfaces", "formula": "Be84In48Mg36As40N24O96", "method": "A stack is periodic, with two abrupt interfaces on InAs(001), and has no native oxide, interlayer, hydrogen or fixed charge. Both of the channel's faces end in In. The insulator has just enough extra anions to take the electrons of the faces' cut bonds. The insulator was melted and quenched between the faces by the learned potential PET-MAD, with every mass set to 25 u, under restraints that keep the channel whole, its back bonds free of anions, the anions apart and the film unpolarised. Then r²SCAN relaxed it for up to about eight steps at one k-point, with the channel's inner planes held, and lined up the two sides by the potentials at their atoms. The insulator's edges are medians over 6 cells of the glass alone, which PET-MAD quenched and r²SCAN relaxed. They are from PBE0 with 1/ε∞ of exact exchange, in one snapshot of PET-MAD's zero-point and 300 K vibrations. The channel's edges are HSE06's at r²SCAN's lattice, with the valence edge raised as spin–orbit coupling raises r²SCAN's. The code is our DFT code, but for the channel's lattice and spin–orbit shift and the glass's ε∞, which are VASP's.", "check_against_measurements": {"summary": "This method failed its check, against internal photoemission from one group on 12 channels and photoemission from seven groups on silicon. Between channels, a change in the insulator's conduction edge over the channel's valence edge was 0.68 eV off (root mean square), where 0.5 was allowed and predicting no change gives 0.70. A change of insulator was 0.69 eV off for electrons, against 0.64, and 0.87 for holes, against 0.92. Without silica, both were about twice as far off as predicting no change. Against internal photoemission, the conduction edges of insulators other than silica lay 0.5 eV too low on silicon, on average, and 0.5 eV too high on germanium. Barriers for holes were 0.7 eV too high on average, and Al₂O₃'s and HfO₂'s on silicon 0.9 to 2.3 eV too high. Nine of the alloy channels weren't compared, SiGe among them. The channel's gap, which the barrier for electrons subtracts, is unchecked, as are the density, the permittivity and the bonds.", "properties": {}}, "caveats": ["The potential feels no long-range field, and it sets where the ions near the interface end up, and so the interface's dipole. Melting eight pairs again in r²SCAN moved their mean barriers by up to 0.7 eV, and the standard errors leave that out.", "A stack has a gap if r²SCAN gives it over 0.3 eV at its one k-point. The others are averaged in, and the mean is unsound if they are the majority.", "By our own rule, a cell is partly crystallised if its cations' strongest Bragg peak is over half a perfect crystal's. Glassy ones have 0.15 to 0.4 of it, and some lie between.", "The hybrid's gaps of these glasses can miss those of real films by about 2 eV either way. Silica's is 9.9 eV against a measured 8.9 (Afanas'ev and Stesmans, 2000)."], "this_stack": {"electron_barrier_ev": 3.363, "hole_barrier_ev": 2.229, "r2scan_gap_at_one_k_point_ev": 1.349}, "mean_of_all_stacks": {"electron_barrier_ev": 3.665, "hole_barrier_ev": 1.927, "percent_with_a_gap": 80.0}, "partly_crystallised": false, "strongest_bragg_peak_of_the_cations": 0.135, "mean_atom_of_the_channel_faces": {"bonds_to_insulator_anions": 2.125, "bonds_to_insulator_cations": 0.625, "bonds_along_the_face": 0.0, "share_with_under_four_bonds": 0.0}, "largest_force_left_ev_angstrom": 0.349, "quench_ps": 14.7, "structure_from_learned_potential": {"lattice_angstrom": [[12.219, 0.0, 0.0], [0.0, 12.219, 0.0], [0.0, 0.0, 33.373]], "sites_fractional": [["In", 0.9847, 0.9988, 0.4525], ["In", 0.266, 0.2854, 0.4541], ["In", 0.0272, 0.5437, 0.4615], ["In", 0.2427, 0.7806, 0.4436], ["In", 0.4972, 0.0368, 0.4583], ["In", 0.7089, 0.2333, 0.4636], ["In", 0.4974, 0.5094, 0.4627], ["In", 0.7703, 0.777, 0.458], ["As", 0.12, 0.3929, 0.414], ["As", 0.3667, 0.1366, 0.4107], ["As", 0.1084, 0.8918, 0.4018], ["As", 0.3807, 0.636, 0.4129], ["As", 0.6196, 0.38, 0.4147], ["As", 0.8652, 0.1419, 0.4157], ["As", 0.6204, 0.8862, 0.4161], ["As", 0.8763, 0.6323, 0.4124], ["In", 0.0014, 0.2561, 0.3675], ["In", 0.2528, 0.0055, 0.363], ["In", 0.9944, 0.7451, 0.3629], ["In", 0.2559, 0.507, 0.3669], ["In", 0.5049, 0.2564, 0.3653], ["In", 0.751, 0.0026, 0.3675], ["In", 0.5073, 0.7545, 0.3667], ["In", 0.7513, 0.501, 0.3677], ["As", 0.125, 0.125, 0.3204], ["As", 0.375, 0.375, 0.3204], ["As", 0.125, 0.625, 0.3204], ["As", 0.375, 0.875, 0.3204], ["As", 0.625, 0.125, 0.3204], ["As", 0.875, 0.375, 0.3204], ["As", 0.625, 0.625, 0.3204], ["As", 0.875, 0.875, 0.3204], ["In", 0.0, 0.0, 0.2746], ["In", 0.25, 0.25, 0.2746], ["In", 0.0, 0.5, 0.2746], ["In", 0.25, 0.75, 0.2746], ["In", 0.5, 0.0, 0.2746], ["In", 0.75, 0.25, 0.2746], ["In", 0.5, 0.5, 0.2746], ["In", 0.75, 0.75, 0.2746], ["As", 0.125, 0.375, 0.2288], ["As", 0.375, 0.125, 0.2288], ["As", 0.125, 0.875, 0.2288], ["As", 0.375, 0.625, 0.2288], ["As", 0.625, 0.375, 0.2288], ["As", 0.875, 0.125, 0.2288], ["As", 0.625, 0.875, 0.2288], ["As", 0.875, 0.625, 0.2288], ["In", 0.0, 0.25, 0.1831], ["In", 0.25, 0.0, 0.1831], ["In", 0.0, 0.75, 0.1831], ["In", 0.25, 0.5, 0.1831], ["In", 0.5, 0.25, 0.1831], ["In", 0.75, 0.0, 0.1831], ["In", 0.5, 0.75, 0.1831], ["In", 0.75, 0.5, 0.1831], ["As", 0.125, 0.125, 0.1373], ["As", 0.375, 0.375, 0.1373], ["As", 0.125, 0.625, 0.1373], ["As", 0.375, 0.875, 0.1373], ["As", 0.625, 0.125, 0.1373], ["As", 0.875, 0.375, 0.1373], ["As", 0.625, 0.625, 0.1373], ["As", 0.875, 0.875, 0.1373], ["In", 0.9969, 0.0051, 0.0902], ["In", 0.2426, 0.2577, 0.094], ["In", 0.9936, 0.5061, 0.0905], ["In", 0.2494, 0.7501, 0.09], ["In", 0.5001, 0.0007, 0.0928], ["In", 0.7461, 0.2535, 0.0909], ["In", 0.4929, 0.5089, 0.0898], ["In", 0.7515, 0.7477, 0.0922], ["As", 0.124, 0.3819, 0.0463], ["As", 0.3786, 0.1405, 0.0517], ["As", 0.1331, 0.8856, 0.0436], ["As", 0.3641, 0.629, 0.0395], ["As", 0.6261, 0.3873, 0.0457], ["As", 0.8707, 0.1315, 0.0427], ["As", 0.6091, 0.8595, 0.048], ["As", 0.8794, 0.6376, 0.041], ["In", 0.0204, 0.2483, 0.9985], ["In", 0.2541, 0.032, 0.004], ["In", 0.0006, 0.7838, 0.995], ["In", 0.2434, 0.4938, 0.9928], ["In", 0.4715, 0.2866, 0.0047], ["In", 0.755, 0.968, 0.0103], ["In", 0.4924, 0.7468, 0.9905], ["In", 0.7222, 0.5375, 0.9985], ["N", 0.073, 0.6808, 0.7255], ["Be", 0.2668, 0.3394, 0.5864], ["O", 0.7108, 0.9784, 0.8371], ["Be", 0.1949, 0.2317, 0.6775], ["N", 0.5123, 0.8263, 0.935], ["Be", 0.508, 0.3601, 0.6602], ["O", 0.6039, 0.9564, 0.6975], ["Be", 0.4373, 0.3755, 0.743], ["Be", 0.6169, 0.6453, 0.8387], ["Mg", 0.1483, 0.2678, 0.7606], ["O", 0.9846, 0.2725, 0.871], ["Be", 0.3224, 0.6955, 0.5639], ["Be", 0.3062, 0.031, 0.6736], ["O", 0.5482, 0.4407, 0.7525], ["O", 0.7421, 0.5351, 0.5725], ["Mg", 0.7765, 0.8414, 0.8598], ["Mg", 0.5071, 0.0167, 0.6531], ["O", 0.5741, 0.3518, 0.5668], ["Be", 0.3445, 0.1399, 0.7445], ["O", 0.1873, 0.3264, 0.7071], ["Be", 0.1101, 0.428, 0.9198], ["Be", 0.3472, 0.6469, 0.7], ["Be", 0.8672, 0.8251, 0.9328], ["Be", 0.6463, 0.8454, 0.934], ["Be", 0.0403, 0.2184, 0.6005], ["O", 0.1229, 0.0815, 0.8989], ["Mg", 0.1539, 0.464, 0.8417], ["O", 0.364, 0.0195, 0.9558], ["Be", 0.648, 0.3713, 0.7303], ["Mg", 0.8453, 0.6754, 0.8082], ["Be", 0.2048, 0.834, 0.8753], ["Be", 0.0502, 0.6569, 0.6227], ["N", 0.5768, 0.5412, 0.517], ["O", 0.5418, 0.1872, 0.9582], ["Mg", 0.4884, 0.6249, 0.6335], ["O", 0.3068, 0.1553, 0.6931], ["N", 0.8524, 0.2861, 0.7049], ["Be", 0.3023, 0.7871, 0.795], ["Be", 0.2841, 0.4093, 0.7115], ["O", 0.0149, 0.4875, 0.8815], ["Be", 0.6313, 0.424, 0.5336], ["O", 0.8724, 0.8962, 0.4869], ["O", 0.6646, 0.4196, 0.946], ["Be", 0.3, 0.8748, 0.6963], ["O", 0.4884, 0.9566, 0.8257], ["O", 0.1536, 0.6262, 0.6465], ["O", 0.7004, 0.5859, 0.8007], ["N", 0.6147, 0.1099, 0.4971], ["N", 0.3465, 0.6766, 0.6104], ["O", 0.966, 0.4723, 0.7428], ["Be", 0.0243, 0.0733, 0.5407], ["O", 0.0976, 0.1574, 0.5637], ["Be", 0.6986, 0.8041, 0.5652], ["O", 0.0217, 0.5612, 0.5946], ["O", 0.0323, 0.102, 0.8315], ["O", 0.439, 0.3563, 0.8492], ["Be", 0.8493, 0.0992, 0.585], ["Be", 0.192, 0.7192, 0.5125], ["Be", 0.068, 0.1073, 0.9383], ["N", 0.9653, 0.0893, 0.6939], ["Be", 0.7517, 0.182, 0.7214], ["Mg", 0.9977, 0.8783, 0.5302], ["O", 0.3987, 0.746, 0.8218], ["O", 0.5908, 0.6171, 0.9758], ["N", 0.696, 0.9221, 0.5443], ["Be", 0.9676, 0.2646, 0.9171], ["Be", 0.0241, 0.1006, 0.6497], ["O", 0.8153, 0.5642, 0.94], ["Be", 0.4022, 0.2369, 0.6816], ["Be", 0.8147, 0.9587, 0.5271], ["O", 0.7821, 0.061, 0.7425], ["Be", 0.0134, 0.0892, 0.7861], ["O", 0.7847, 0.7611, 0.5993], ["O", 0.8795, 0.8325, 0.81], ["Mg", 0.6044, 0.5369, 0.6988], ["O", 0.0192, 0.3519, 0.945], ["Be", 0.4274, 0.4834, 0.8571], ["Be", 0.6068, 0.9117, 0.8309], ["O", 0.8581, 0.6609, 0.7496], ["O", 0.177, 0.3261, 0.8128], ["O", 0.717, 0.1227, 0.5863], ["O", 0.201, 0.3743, 0.893], ["O", 0.1974, 0.6481, 0.5506], ["Be", 0.9095, 0.7523, 0.5923], ["N", 0.9193, 0.1622, 0.6205], ["Be", 0.0038, 0.8451, 0.892], ["N", 0.2676, 0.7504, 0.6918], ["Be", 0.4697, 0.4061, 0.5843], ["Mg", 0.2763, 0.0472, 0.9007], ["Mg", 0.1587, 0.2252, 0.8597], ["N", 0.0043, 0.7469, 0.931], ["N", 0.4819, 0.2114, 0.6452], ["O", 0.3678, 0.1853, 0.9051], ["O", 0.4494, 0.0433, 0.7542], ["O", 0.5631, 0.1865, 0.8311], ["Mg", 0.9114, 0.9208, 0.6471], ["Be", 0.3842, 0.619, 0.8212], ["Mg", 0.7308, 0.7578, 0.6823], ["Mg", 0.1866, 0.0573, 0.6014], ["O", 0.131, 0.6767, 0.4745], ["Be", 0.8885, 0.6467, 0.5221], ["Be", 0.1509, 0.6053, 0.6922], ["Mg", 0.3338, 0.3341, 0.8061], ["Be", 0.5384, 0.7199, 0.7277], ["Be", 0.5133, 0.7842, 0.8009], ["N", 0.6116, 0.7809, 0.8345], ["O", 0.9474, 0.1517, 0.9381], ["O", 0.8278, 0.1695, 0.8223], ["O", 0.125, 0.186, 0.6426], ["O", 0.2986, 0.2193, 0.589], ["O", 0.4185, 0.7161, 0.5326], ["Be", 0.0707, 0.8812, 0.6037], ["O", 0.3555, 0.3724, 0.9723], ["O", 0.2948, 0.9147, 0.7886], ["O", 0.9664, 0.3467, 0.5875], ["O", 0.8854, 0.4129, 0.8176], ["Be", 0.7668, 0.647, 0.9025], ["Be", 0.3918, 0.8284, 0.5127], ["Mg", 0.821, 0.01, 0.7963], ["Mg", 0.5463, 0.1664, 0.7718], ["O", 0.8771, 0.8935, 0.9749], ["Mg", 0.6619, 0.4515, 0.6184], ["O", 0.9583, 0.7277, 0.549], ["O", 0.7723, 0.6762, 0.5086], ["O", 0.619, 0.7005, 0.5654], ["O", 0.7156, 0.1388, 0.91], ["Mg", 0.3536, 0.3446, 0.9119], ["Be", 0.2642, 0.7017, 0.6446], ["Mg", 0.9085, 0.8158, 0.7464], ["O", 0.7382, 0.1204, 0.6753], ["Mg", 0.5641, 0.5423, 0.9255], ["N", 0.9909, 0.9663, 0.768], ["Be", 0.0797, 0.0155, 0.8619], ["Mg", 0.7515, 0.4863, 0.8471], ["O", 0.3547, 0.4157, 0.5642], ["O", 0.6872, 0.9665, 0.9496], ["Be", 0.7402, 0.595, 0.7532], ["O", 0.3096, 0.8992, 0.8854], ["Be", 0.7249, 0.9947, 0.7024], ["Mg", 0.4484, 0.8281, 0.872], ["O", 0.2538, 0.2683, 0.5159], ["Mg", 0.1084, 0.0373, 0.7272], ["Mg", 0.6501, 0.2044, 0.6354], ["Be", 0.5241, 0.6512, 0.5385], ["N", 0.8306, 0.8904, 0.698], ["Be", 0.6571, 0.009, 0.5796], ["Be", 0.5499, 0.312, 0.8355], ["Mg", 0.2787, 0.575, 0.9], ["O", 0.7488, 0.774, 0.9178], ["O", 0.6708, 0.2498, 0.7499], ["Mg", 0.4068, 0.9913, 0.5691], ["O", 0.4034, 0.3618, 0.6945], ["Be", 0.6886, 0.6066, 0.5343], ["Be", 0.418, 0.9561, 0.7871], ["O", 0.7523, 0.4664, 0.737], ["Be", 0.0525, 0.4365, 0.5962], ["O", 0.5034, 0.562, 0.8244], ["O", 0.8135, 0.3871, 0.8902], ["O", 0.2245, 0.1113, 0.7623], ["Be", 0.7697, 0.4541, 0.924], ["Be", 0.9678, 0.6015, 0.7394], ["Be", 0.9998, 0.8879, 0.8131], ["N", 0.0825, 0.884, 0.8546], ["Be", 0.9644, 0.4776, 0.7898], ["Be", 0.7074, 0.6498, 0.6001], ["N", 0.1475, 0.5531, 0.9434], ["Mg", 0.6618, 0.2697, 0.9339], ["O", 0.5444, 0.9967, 0.5976], ["Be", 0.2537, 0.0383, 0.8002], ["N", 0.2468, 0.674, 0.7745], ["N", 0.9062, 0.0204, 0.5527], ["O", 0.3055, 0.5357, 0.8416], ["O", 0.423, 0.5042, 0.9044], ["O", 0.4925, 0.4597, 0.6254], ["N", 0.6335, 0.3766, 0.6794], ["Be", 0.3785, 0.166, 0.6184], ["Be", 0.8952, 0.004, 0.7227], ["Mg", 0.8369, 0.0357, 0.9282], ["O", 0.0578, 0.9819, 0.6311], ["Be", 0.6227, 0.0631, 0.929], ["O", 0.7713, 0.3315, 0.6254], ["Be", 0.2807, 0.5537, 0.7554], ["O", 0.1278, 0.1223, 0.978], ["Mg", 0.7709, 0.3052, 0.7947], ["O", 0.2609, 0.545, 0.7068], ["O", 0.0813, 0.0072, 0.5037], ["N", 0.0027, 0.7807, 0.6261], ["O", 0.8633, 0.6374, 0.8645], ["Be", 0.8656, 0.1533, 0.667], ["Be", 0.1992, 0.9488, 0.5263], ["Be", 0.7588, 0.3384, 0.6729], ["Mg", 0.1015, 0.8172, 0.6773], ["Be", 0.9247, 0.3883, 0.8649], ["O", 0.3762, 0.4002, 0.4801], ["Mg", 0.9725, 0.5692, 0.9343], ["Be", 0.6024, 0.9756, 0.5179], ["Mg", 0.6984, 0.1287, 0.8532], ["O", 0.1711, 0.405, 0.6016], ["Be", 0.8815, 0.2863, 0.6137], ["O", 0.2806, 0.101, 0.8388], ["Be", 0.4976, 0.9403, 0.7235], ["O", 0.1312, 0.8971, 0.5655], ["O", 0.4104, 0.2499, 0.7614], ["O", 0.4987, 0.8189, 0.7544], ["Be", 0.3354, 0.3665, 0.5216], ["O", 0.401, 0.943, 0.6897], ["O", 0.4769, 0.9313, 0.5125], ["Be", 0.9761, 0.583, 0.8536], ["O", 0.0092, 0.1949, 0.7607], ["O", 0.2061, 0.7151, 0.8925], ["Be", 0.233, 0.1723, 0.547], ["O", 0.6557, 0.6223, 0.6429], ["Mg", 0.2385, 0.547, 0.5963], ["Be", 0.1146, 0.6471, 0.7806], ["Be", 0.1988, 0.7237, 0.7334], ["Mg", 0.4417, 0.1018, 0.8559], ["Be", 0.8639, 0.4088, 0.7268], ["O", 0.6621, 0.5906, 0.8811], ["N", 0.2619, 0.8373, 0.5035], ["O", 0.5131, 0.033, 0.907], ["Be", 0.4432, 0.126, 0.935], ["O", 0.2002, 0.9525, 0.6908], ["N", 0.9624, 0.5367, 0.5181], ["Mg", 0.648, 0.2182, 0.5459], ["O", 0.3365, 0.0418, 0.626], ["O", 0.3282, 0.4401, 0.7606], ["N", 0.0317, 0.5827, 0.8087], ["O", 0.6444, 0.3855, 0.8219], ["Mg", 0.8602, 0.4319, 0.5479], ["Be", 0.1259, 0.6844, 0.925], ["Be", 0.5895, 0.4879, 0.796], ["O", 0.2729, 0.0466, 0.5443], ["O", 0.6566, 0.6729, 0.7261], ["Be", 0.9401, 0.1866, 0.8417], ["Be", 0.4494, 0.9421, 0.9344], ["Be", 0.0382, 0.6098, 0.5508], ["Be", 0.9494, 0.2027, 0.7203], ["O", 0.7321, 0.3417, 0.5176], ["O", 0.8934, 0.9109, 0.8964], ["O", 0.4701, 0.6435, 0.6971]]}, "structure_after_r2scan": {"lattice_angstrom": [[12.219, 0.0, 0.0], [0.0, 12.219, 0.0], [0.0, 0.0, 33.373]], "sites_fractional": [["In", 0.0025, 0.9861, 0.4544], ["In", 0.2646, 0.2697, 0.4552], ["In", 0.0306, 0.5411, 0.459], ["In", 0.2471, 0.7704, 0.4424], ["In", 0.4972, 0.0267, 0.4612], ["In", 0.7156, 0.2128, 0.4617], ["In", 0.4995, 0.4923, 0.4643], ["In", 0.7677, 0.7792, 0.4642], ["As", 0.1227, 0.3849, 0.4144], ["As", 0.3699, 0.1271, 0.4114], ["As", 0.1141, 0.8818, 0.4005], ["As", 0.3848, 0.6242, 0.4133], ["As", 0.6242, 0.3681, 0.415], ["As", 0.8766, 0.1277, 0.4168], ["As", 0.6207, 0.8809, 0.4168], ["As", 0.8705, 0.6323, 0.4146], ["In", 0.0001, 0.2527, 0.368], ["In", 0.2527, 0.0038, 0.3631], ["In", 0.989, 0.7406, 0.3638], ["In", 0.2551, 0.5032, 0.3672], ["In", 0.5026, 0.2532, 0.3661], ["In", 0.7512, 0.999, 0.3684], ["In", 0.5054, 0.7511, 0.3674], ["In", 0.7497, 0.4983, 0.3689], ["As", 0.125, 0.125, 0.3204], ["As", 0.375, 0.375, 0.3204], ["As", 0.125, 0.625, 0.3204], ["As", 0.375, 0.875, 0.3204], ["As", 0.625, 0.125, 0.3204], ["As", 0.875, 0.375, 0.3204], ["As", 0.625, 0.625, 0.3204], ["As", 0.875, 0.875, 0.3204], ["In", 0.0, 0.0, 0.2746], ["In", 0.25, 0.25, 0.2746], ["In", 0.0, 0.5, 0.2746], ["In", 0.25, 0.75, 0.2746], ["In", 0.5, 0.0, 0.2746], ["In", 0.75, 0.25, 0.2746], ["In", 0.5, 0.5, 0.2746], ["In", 0.75, 0.75, 0.2746], ["As", 0.125, 0.375, 0.2288], ["As", 0.375, 0.125, 0.2288], ["As", 0.125, 0.875, 0.2288], ["As", 0.375, 0.625, 0.2288], ["As", 0.625, 0.375, 0.2288], ["As", 0.875, 0.125, 0.2288], ["As", 0.625, 0.875, 0.2288], ["As", 0.875, 0.625, 0.2288], ["In", 0.0, 0.25, 0.1831], ["In", 0.25, 0.0, 0.1831], ["In", 0.0, 0.75, 0.1831], ["In", 0.25, 0.5, 0.1831], ["In", 0.5, 0.25, 0.1831], ["In", 0.75, 0.0, 0.1831], ["In", 0.5, 0.75, 0.1831], ["In", 0.75, 0.5, 0.1831], ["As", 0.125, 0.125, 0.1373], ["As", 0.375, 0.375, 0.1373], ["As", 0.125, 0.625, 0.1373], ["As", 0.375, 0.875, 0.1373], ["As", 0.625, 0.125, 0.1373], ["As", 0.875, 0.375, 0.1373], ["As", 0.625, 0.625, 0.1373], ["As", 0.875, 0.875, 0.1373], ["In", 0.9999, 0.0016, 0.0891], ["In", 0.245, 0.2541, 0.0939], ["In", 0.9986, 0.5004, 0.091], ["In", 0.2553, 0.7451, 0.0898], ["In", 0.5064, 0.9935, 0.0925], ["In", 0.7515, 0.2466, 0.0904], ["In", 0.4987, 0.5034, 0.0896], ["In", 0.7551, 0.7428, 0.0915], ["As", 0.1241, 0.3737, 0.0464], ["As", 0.3794, 0.1312, 0.0539], ["As", 0.1394, 0.8798, 0.044], ["As", 0.3694, 0.6194, 0.0392], ["As", 0.6312, 0.3795, 0.0462], ["As", 0.87, 0.1218, 0.0397], ["As", 0.6076, 0.8466, 0.0468], ["As", 0.8855, 0.6279, 0.0416], ["In", 0.0228, 0.2405, 0.9968], ["In", 0.2603, 0.0246, 0.0038], ["In", 0.0148, 0.7634, 0.9968], ["In", 0.2507, 0.4772, 0.9939], ["In", 0.4751, 0.273, 0.0078], ["In", 0.7616, 0.9453, 0.0098], ["In", 0.5016, 0.7227, 0.9873], ["In", 0.7381, 0.5193, 0.9976], ["N", 0.1004, 0.6568, 0.7326], ["Be", 0.2853, 0.3015, 0.5862], ["O", 0.7308, 0.9546, 0.8407], ["Be", 0.223, 0.1892, 0.6799], ["N", 0.5261, 0.801, 0.9325], ["Be", 0.5315, 0.3225, 0.6615], ["O", 0.6403, 0.9166, 0.7025], ["Be", 0.4607, 0.3383, 0.7441], ["Be", 0.6332, 0.6092, 0.838], ["Mg", 0.1679, 0.2356, 0.7625], ["O", 0.0102, 0.251, 0.8702], ["Be", 0.3442, 0.6637, 0.567], ["Be", 0.3354, 0.9925, 0.6739], ["O", 0.5702, 0.4001, 0.7556], ["O", 0.7434, 0.4809, 0.5619], ["Mg", 0.8057, 0.8273, 0.8644], ["Mg", 0.5393, 0.9824, 0.6541], ["O", 0.5879, 0.3208, 0.5633], ["Be", 0.3665, 0.1038, 0.7449], ["O", 0.2102, 0.2853, 0.7086], ["Be", 0.1277, 0.4068, 0.9199], ["Be", 0.3677, 0.6028, 0.701], ["Be", 0.8847, 0.8037, 0.9352], ["Be", 0.6617, 0.8148, 0.9335], ["Be", 0.0796, 0.1721, 0.6063], ["O", 0.1383, 0.0676, 0.9013], ["Mg", 0.1782, 0.4376, 0.8417], ["O", 0.3721, 0.9992, 0.9578], ["Be", 0.6666, 0.3382, 0.731], ["Mg", 0.8202, 0.6747, 0.8106], ["Be", 0.2318, 0.8186, 0.8811], ["Be", 0.0704, 0.6226, 0.6221], ["N", 0.5804, 0.5246, 0.5172], ["O", 0.5444, 0.1701, 0.9646], ["Mg", 0.4967, 0.5692, 0.6358], ["O", 0.3339, 0.1147, 0.6949], ["N", 0.8771, 0.2568, 0.705], ["Be", 0.3327, 0.7579, 0.796], ["Be", 0.3057, 0.3698, 0.7129], ["O", 0.0365, 0.4678, 0.879], ["Be", 0.6532, 0.4068, 0.5355], ["O", 0.897, 0.8766, 0.4869], ["O", 0.6885, 0.3902, 0.9468], ["Be", 0.3319, 0.833, 0.6932], ["O", 0.5143, 0.9218, 0.8284], ["O", 0.1548, 0.5949, 0.6541], ["O", 0.7141, 0.5478, 0.8006], ["N", 0.6274, 0.0881, 0.4966], ["N", 0.3549, 0.6199, 0.6124], ["O", 0.987, 0.4448, 0.7434], ["Be", 0.0509, 0.0421, 0.543], ["O", 0.1273, 0.1216, 0.5668], ["Be", 0.7244, 0.768, 0.5574], ["O", 0.0638, 0.5339, 0.5892], ["O", 0.0458, 0.0714, 0.8337], ["O", 0.4566, 0.3296, 0.8486], ["Be", 0.8779, 0.0725, 0.5869], ["Be", 0.2173, 0.6959, 0.5111], ["Be", 0.0764, 0.1033, 0.9383], ["N", 0.9979, 0.0656, 0.6977], ["Be", 0.7798, 0.1564, 0.7233], ["Mg", 0.0235, 0.8478, 0.5289], ["O", 0.4276, 0.7192, 0.8238], ["O", 0.6054, 0.5951, 0.9742], ["N", 0.7188, 0.8927, 0.5379], ["Be", 0.9585, 0.2641, 0.9149], ["Be", 0.0505, 0.0637, 0.6532], ["O", 0.8337, 0.5389, 0.9392], ["Be", 0.4296, 0.1975, 0.6838], ["Be", 0.8415, 0.9349, 0.5271], ["O", 0.8119, 0.0392, 0.746], ["Be", 0.0413, 0.062, 0.7875], ["O", 0.8001, 0.7344, 0.5978], ["O", 0.9043, 0.8183, 0.8152], ["Mg", 0.6479, 0.5061, 0.6951], ["O", 0.0267, 0.3445, 0.9447], ["Be", 0.4431, 0.4568, 0.8571], ["Be", 0.6344, 0.8796, 0.831], ["O", 0.8792, 0.637, 0.7573], ["O", 0.1998, 0.2961, 0.8142], ["O", 0.7436, 0.0904, 0.5852], ["O", 0.2169, 0.3476, 0.8948], ["O", 0.2395, 0.6187, 0.5449], ["Be", 0.9243, 0.7247, 0.5925], ["N", 0.9513, 0.1413, 0.622], ["Be", 0.0277, 0.8254, 0.8961], ["N", 0.295, 0.7099, 0.692], ["Be", 0.4841, 0.3667, 0.5834], ["Mg", 0.2911, 0.0346, 0.9023], ["Mg", 0.1723, 0.2085, 0.8631], ["N", 0.0227, 0.7251, 0.9332], ["N", 0.5103, 0.1679, 0.6479], ["O", 0.3856, 0.1649, 0.9076], ["O", 0.477, 0.0041, 0.7557], ["O", 0.5801, 0.1574, 0.8318], ["Mg", 0.9318, 0.8763, 0.6514], ["Be", 0.3972, 0.5929, 0.8191], ["Mg", 0.7311, 0.7795, 0.7084], ["Mg", 0.2124, 0.0102, 0.6024], ["O", 0.1333, 0.6716, 0.476], ["Be", 0.8916, 0.6305, 0.5212], ["Be", 0.1595, 0.5658, 0.6987], ["Mg", 0.3561, 0.2889, 0.8066], ["Be", 0.5543, 0.6704, 0.7287], ["Be", 0.5426, 0.7495, 0.8002], ["N", 0.6514, 0.7473, 0.8299], ["O", 0.9542, 0.145, 0.9377], ["O", 0.8455, 0.146, 0.826], ["O", 0.1585, 0.141, 0.6442], ["O", 0.3305, 0.1864, 0.59], ["O", 0.4383, 0.7117, 0.54], ["Be", 0.0853, 0.8496, 0.6044], ["O", 0.3608, 0.356, 0.9746], ["O", 0.3192, 0.8846, 0.7919], ["O", 0.9638, 0.3372, 0.5813], ["O", 0.906, 0.3856, 0.8184], ["Be", 0.7862, 0.6205, 0.9013], ["Be", 0.4101, 0.8096, 0.5128], ["Mg", 0.8465, 0.9859, 0.7999], ["Mg", 0.5712, 0.1331, 0.7725], ["O", 0.8888, 0.8698, 0.9778], ["Mg", 0.6798, 0.4153, 0.6147], ["O", 0.9707, 0.7014, 0.5488], ["O", 0.7744, 0.6721, 0.5147], ["O", 0.633, 0.6725, 0.5682], ["O", 0.7239, 0.1133, 0.9131], ["Mg", 0.368, 0.3224, 0.9144], ["Be", 0.2764, 0.6469, 0.6473], ["Mg", 0.9541, 0.7851, 0.7502], ["O", 0.7679, 0.0887, 0.6771], ["Mg", 0.5849, 0.5116, 0.9251], ["N", 0.0249, 0.9381, 0.7703], ["Be", 0.0979, 0.9955, 0.8656], ["Mg", 0.7766, 0.4591, 0.8473], ["O", 0.3679, 0.3839, 0.5639], ["O", 0.7039, 0.9341, 0.948], ["Be", 0.7658, 0.5606, 0.7548], ["O", 0.3414, 0.8847, 0.8926], ["Be", 0.7599, 0.9779, 0.7056], ["Mg", 0.4702, 0.8022, 0.872], ["O", 0.275, 0.2335, 0.5166], ["Mg", 0.1401, 0.9948, 0.7277], ["Mg", 0.678, 0.1679, 0.6362], ["Be", 0.5355, 0.6343, 0.541], ["N", 0.8658, 0.8682, 0.7054], ["Be", 0.685, 0.9752, 0.5773], ["Be", 0.5686, 0.2834, 0.8371], ["Mg", 0.303, 0.5579, 0.9019], ["O", 0.7695, 0.7479, 0.9177], ["O", 0.6953, 0.2191, 0.7514], ["Mg", 0.4376, 0.9589, 0.57], ["O", 0.4255, 0.3229, 0.6958], ["Be", 0.6948, 0.5799, 0.5361], ["Be", 0.4411, 0.9282, 0.7908], ["O", 0.7756, 0.4391, 0.7358], ["Be", 0.0656, 0.4028, 0.5903], ["O", 0.52, 0.5327, 0.8241], ["O", 0.8515, 0.3526, 0.8949], ["O", 0.2462, 0.0781, 0.7639], ["Be", 0.7949, 0.4233, 0.9258], ["Be", 0.9934, 0.5756, 0.7517], ["Be", 0.027, 0.8682, 0.8173], ["N", 0.1107, 0.8644, 0.8598], ["Be", 0.9892, 0.4425, 0.79], ["Be", 0.7065, 0.6475, 0.6064], ["N", 0.1657, 0.5321, 0.9423], ["Mg", 0.6705, 0.2374, 0.9419], ["O", 0.5766, 0.9594, 0.5984], ["Be", 0.274, 0.0078, 0.8025], ["N", 0.2843, 0.6383, 0.7762], ["N", 0.9324, 0.9909, 0.5545], ["O", 0.3232, 0.5148, 0.8445], ["O", 0.4427, 0.4754, 0.9052], ["O", 0.5083, 0.41, 0.6255], ["N", 0.655, 0.3418, 0.6806], ["Be", 0.4054, 0.1291, 0.6202], ["Be", 0.9292, 0.9785, 0.7273], ["Mg", 0.8539, 0.0188, 0.9303], ["O", 0.074, 0.9453, 0.6341], ["Be", 0.6386, 0.024, 0.9265], ["O", 0.7892, 0.2949, 0.6255], ["Be", 0.3061, 0.5137, 0.7571], ["O", 0.1338, 0.1169, 0.9788], ["Mg", 0.7917, 0.2762, 0.796], ["O", 0.2751, 0.5061, 0.7096], ["O", 0.1055, 0.9817, 0.5046], ["N", 0.0196, 0.7454, 0.6258], ["O", 0.88, 0.6091, 0.8614], ["Be", 0.8973, 0.1348, 0.6696], ["Be", 0.2234, 0.9216, 0.5263], ["Be", 0.7801, 0.3069, 0.6727], ["Mg", 0.1294, 0.7701, 0.6767], ["Be", 0.9545, 0.3665, 0.8632], ["O", 0.3781, 0.3808, 0.4798], ["Mg", 0.9913, 0.5438, 0.932], ["Be", 0.6223, 0.9547, 0.5146], ["Mg", 0.7158, 0.107, 0.8555], ["O", 0.1804, 0.3589, 0.5977], ["Be", 0.9032, 0.2618, 0.6103], ["O", 0.3036, 0.0729, 0.8404], ["Be", 0.5228, 0.9021, 0.7257], ["O", 0.1523, 0.8692, 0.5671], ["O", 0.4334, 0.2099, 0.7618], ["O", 0.5232, 0.7766, 0.7536], ["Be", 0.3512, 0.3358, 0.5213], ["O", 0.4339, 0.9042, 0.6896], ["O", 0.4957, 0.911, 0.5117], ["Be", 0.994, 0.5583, 0.8486], ["O", 0.024, 0.1738, 0.7664], ["O", 0.2356, 0.7025, 0.8991], ["Be", 0.2605, 0.1372, 0.549], ["O", 0.6645, 0.5726, 0.6392], ["Mg", 0.2514, 0.5038, 0.5863], ["Be", 0.1467, 0.6171, 0.7811], ["Be", 0.2329, 0.6899, 0.7349], ["Mg", 0.4617, 0.0761, 0.8587], ["Be", 0.8872, 0.3815, 0.726], ["O", 0.6817, 0.5607, 0.881], ["N", 0.2822, 0.816, 0.5012], ["O", 0.524, 0.0106, 0.9097], ["Be", 0.457, 0.1022, 0.9389], ["O", 0.232, 0.9126, 0.69], ["N", 0.9606, 0.5195, 0.5144], ["Mg", 0.6687, 0.1911, 0.5452], ["O", 0.364, 0.004, 0.6265], ["O", 0.3509, 0.3996, 0.762], ["N", 0.062, 0.5473, 0.8061], ["O", 0.6676, 0.3538, 0.8259], ["Mg", 0.8695, 0.398, 0.5388], ["Be", 0.1461, 0.6642, 0.9274], ["Be", 0.6087, 0.4537, 0.7974], ["O", 0.3006, 0.0126, 0.5458], ["O", 0.678, 0.6396, 0.7275], ["Be", 0.9612, 0.1643, 0.8419], ["Be", 0.4403, 0.9115, 0.9296], ["Be", 0.0333, 0.5822, 0.5481], ["Be", 0.975, 0.1767, 0.7239], ["O", 0.7469, 0.31, 0.5132], ["O", 0.9173, 0.8933, 0.9009], ["O", 0.4906, 0.5933, 0.699]]}, "definitions": "The barrier for holes is the channel's valence edge less the insulator's, and that for electrons is the insulator's conduction edge less the channel's. By our own rule, the glass's valence edge passes over one filled level for every 20 anions, which in oxides usually puts it 0.2 to 0.7 eV under the highest, and with nitrogen can put it further. Its conduction edge passes over up to as many empty levels that are spread over fewer than ten atoms.", "run_times": ["r²SCAN and HSE06 on the channel's crystal in our DFT code (8 atoms): 52 s on 16 vCPUs (AMD EPYC).", "melt, quench and vibrations of the glass with PET-MAD, 6 runs (147 atoms): 3,899 to 4,101 s each on 4 vCPUs (AMD EPYC).", "r²SCAN relaxation of the glass in our DFT code, 6 runs (147 atoms): 151 to 404 s each on 16 vCPUs (AMD EPYC, Intel Xeon).", "levels of the glass in our DFT code, once with HSE06 and twice with dielectric-dependent PBE0, 6 runs (147 atoms): 211 to 841 s each on 16 vCPUs (AMD EPYC, Intel Xeon).", "melt and quench of the insulator on the channel with PET-MAD, 10 runs (328 atoms): 1,598 to 2,712 s each on 16 vCPUs (AMD EPYC).", "r²SCAN relaxation of the stack in our DFT code, 10 runs (328 atoms): 395 to 664 s each on 16 vCPUs (AMD EPYC, Intel Xeon)."]}